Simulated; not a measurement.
{"formula": "BiU3N4", "space_group": "P4/mmm", "property": "plasma frequency and Fermi velocity", "method": {"name": "r²SCAN", "program": "The DFT code and BoltzTraP2 26.3.1", "known_error": "In our tests on 28 metals, its plasma frequencies missed the measured ones by 13% in the median and were mostly too high, most of all in the magnets Fe and FeSn, at 1.7 and 2.6 times the measured."}, "notes": ["BoltzTraP2 interpolated the bands from 936 irreducible k-points. The sums over the Fermi surface are at 300 K, without spin–orbit coupling. The plasma frequency is Drude's, unscreened. All electrons are taken to have one mean free path λ, which isn't calculated. Correlations that make electrons heavier are left out.", "In reality an actinide's 5f bands are much changed by spin–orbit coupling and by correlation, which are left out, so these figures are only a rough guide wherever those bands reach the Fermi level.", "These are the figures of the magnetic order that is given, and can change much with that order.", "The remaining notes are on the crystal's structure and ground state.", "A partly filled 5f shell has several states in r²SCAN, and a calculation can end in one that is up to 0.1 eV per atom above the lowest, with another gap and another ranking of the magnetic orders. In our tests, r²SCAN's volumes for metals with moments on uranium ran from 4% too small to 7% too large. In our tests against measurement, r²SCAN bound U₂N₃ too strongly, by 0.12 to 0.15 eV per atom, though it had UN's formation energy right.", "DFT can miss strong correlation in the 5f bands of uranium, so the real states at the Fermi level may be quite different.", "r²SCAN can give a metal moments that are too large, or that the real one lacks, and can choose the wrong order."], "caution": "The crystal's structure or ground state is in some doubt; see the notes after the results.", "values": {"plasma_frequency_eV": 0.89, "rms_fermi_velocity_1e5_m_per_s": 1.37, "resistivity_times_mean_free_path_1e-16_ohm_m2": 95.3, "lowest_plasma_frequency_eV": 0.47, "highest_plasma_frequency_eV": 1.03, "resistivity_times_mean_free_path_along_best_axis_1e-16_ohm_m2": 71.4, "resistivity_times_mean_free_path_along_worst_axis_1e-16_ohm_m2": 288, "spin_polarisation_of_current_percent": 76}, "structure": {"cell": {"a": 3.847, "c": 9.198}, "sites": [["Bi", "1a", 0, 0, 0], ["U", "1b", 0, 0, 0.5], ["U", "2h", 0.5, 0.5, 0.2363], ["N", "4i", 0, 0.5, 0.3506]], "relaxed_in": "r²SCAN", "starting_structure": "a calculated one from the Alexandria database"}, "ground_state": {"method": "r²SCAN", "program": "dft", "energy_above_hull_meV_per_atom": 0, "magnetic_order": "ferrimagnetic", "kind_of_order_is_decided_in_this_method": false}, "notes_on_the_results": {"notes": ["The plasma frequency is 1.03 eV in the ab plane and 0.47 along c, with a root mean square of 0.89.", "The resistivity times λ is 71.4 × 10⁻¹⁶ Ω m² in the ab plane and 288 along c, with a harmonic mean of 95.3.", "The mean plasma frequency is 0.83 eV for the majority spin and 0.31 eV for the minority spin, which add in squares. In these sums the two spins have 0.26 and 0.02 states per eV and atom, with root-mean-square velocities of 1.33 and 1.90 × 10⁵ m/s. With one relaxation time, the current's spin polarisation is 76%, in favour of the majority spin.", "The remaining notes are on the crystal's structure and ground state.", "The ground state's moments on uranium are the spins alone, without the orbital moments that spin–orbit coupling brings. The real moments on uranium, and their order, may be quite different, and in many such metals they vanish.", "The magnetic order is undecided, since the lowest states are too close to rank with confidence.", "Spin–orbit coupling takes the ground state's density of states at the Fermi level from 0.33 to 0.46 per eV per atom."]}, "run_times": {"this_property": ["r²SCAN single point with band energies, 7 runs (8 atoms, 1,024 k-points, spin-polarised): from 15 s (bands at 72 k-points) to 30 s (bands at 936 k-points) on 16 vCPUs (AMD EPYC), summing to 2.4 min.", "BoltzTraP2, band interpolation and Boltzmann transport, 4 runs (8 atoms, 12 bands): from 6 s (360 irreducible k-points) to 12 s (936 irreducible k-points) on 4 vCPUs (AMD EPYC), summing to 34 s.", "Together these used 41 vCPU-minutes."]}}